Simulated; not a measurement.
{"formula": "Tl2Al2O(PO4)2", "space_group": "P-1", "property": "relaxed structure and formation energy", "method": {"name": "r²SCAN", "program": "our DFT code", "known_error": "On oxides and halides in our tests, it missed measured formation enthalpies by 0.07 eV per atom and volumes by 1% on average. Its competing phases and elements may have used any of our builds. Put on one zero, their energies agreed within 0.13 meV per atom in nine of ten, but about one magnetic run in fifty ended in another state."}, "notes": ["The values with spin–orbit coupling rest on a further run, with no atom moved. All the others leave it out. In our tests on six compounds, our DFT code and VASP differed by 0.01 eV per atom on average in the coupling's effect on the formation energy.", "The hull is built from a list of measured and predicted phases of these elements, in the same method. Most of those were relaxed by a learned potential and then loosely by DFT, which in a few left the potential's cell as it was.", "Without spin–orbit coupling, which lowers free atoms of Tl, Pb, Bi and Po, the cohesive energy is too high.", "A label such as O1 counts that element's sites, in the structure's order.", "The formation energy is relative to hcp Tl, fcc Al, black P (measured enthalpies usually start from red P or else from white P, which lies higher) and O₂ molecules.", "Our list of phases has no other structure of this formula, so none was compared.", "The gap in r²SCAN is typically 20 to 30% too narrow, by our tests.", "With spin–orbit coupling a gap in r²SCAN is usually too narrow, so it needn't be nearer the real one than the gap without."], "values": {"formation_energy_eV_per_atom": -2.485, "energy_above_hull_meV_per_atom": 18, "cohesive_energy_eV_per_atom": 5.4, "band_gap_eV": 4.33, "gap_is_direct": false, "least_direct_gap_eV": 4.62, "density_g_per_cm3": 4.82, "volume_Å3_per_atom": 15.37, "magnetic_order": "none", "formation_energy_with_spin_orbit_eV_per_atom": -2.46, "band_gap_with_spin_orbit_eV": 4.11, "least_direct_gap_with_spin_orbit_eV": 4.4, "dimensions_of_bonding": 3, "is_polar": false, "nearest_neighbours_Å": {"P–O": 1.51, "Al–O": 1.69, "Tl–O": 2.59}, "neighbours": {"Tl": "4 O at 2.59 to 3.03 Å [TlO₄, all to one side, with angles of 49 to 121°; 1 more O at 3.20 Å]", "Al": "4 O (1 at 1.69, 1 at 1.76 and 2 at 1.77 Å) [AlO₄ tetrahedron, angles 104 to 115°]", "P": "4 O (1 at 1.51 and 3 at 1.55 Å)", "O1": "2 Al at 1.69 Å (180° apart)", "O2": "1 P at 1.55 Å, 1 Al at 1.77 Å (P–O–Al 134°) and 1 Tl at 3.03 Å", "O3 and O5": "1 P at 1.55 Å and 1 Al at 1.76 to 1.77 Å (P–O–Al 129 to 137°)", "O4": "1 P at 1.51 Å and 3 Tl (1 at 2.59, 1 at 2.77 and 1 at 3.01 Å)"}, "shortest_distances_of_other_pairs_Å": {"Al–Al": 3.37, "Tl–P": 3.38, "Tl–Al": 3.83, "Tl–Tl": 3.9}, "lowest_mixture_of_other_formulas": [{"formula": "Tl3Al2(PO4)3", "space_group": "Pnma", "share_of_atoms": 0.889, "formation_energy_eV_per_atom": -2.403, "structure_is_from": "the Materials Project"}, {"formula": "Al2O3", "space_group": "R-3c", "share_of_atoms": 0.111, "formation_energy_eV_per_atom": -3.308, "structure_is_from": "the Materials Project"}], "energy_above_that_mixture_meV_per_atom": 18}, "structure": {"cell": {"a": 4.882, "b": 7.2, "c": 7.744, "alpha": 100.87, "beta": 108.07, "gamma": 109.55}, "sites": [["Tl", "2i", 0.1722, 0.8013, 0.6166], ["Al", "2i", 0.1675, 0.2382, 0.9828], ["P", "2i", 0.3935, 0.6769, 0.233], ["O", "1a", 0, 0, 0], ["O", "2i", 0.0825, 0.7055, 0.2], ["O", "2i", 0.3136, 0.4429, 0.201], ["O", "2i", 0.3631, 0.1876, 0.5668], ["O", "2i", 0.5057, 0.7399, 0.0779]], "relaxed_in": "r²SCAN", "before_relaxation": {"source": "a calculated one from the Open Quantum Materials Database", "space_group": "P-1", "cell": {"a": 4.805, "b": 7.078, "c": 7.547, "alpha": 98.3, "beta": 108.48, "gamma": 108.56}, "sites": [["Tl", "2i", 0.2076, 0.8061, 0.6439], ["Al", "2i", 0.1687, 0.2379, 0.9749], ["P", "2i", 0.3899, 0.6641, 0.2439], ["O", "1a", 0, 0, 0], ["O", "2i", 0.0709, 0.6931, 0.2155], ["O", "2i", 0.3116, 0.4274, 0.1992], ["O", "2i", 0.3691, 0.2182, 0.5525], ["O", "2i", 0.4977, 0.7464, 0.085]]}}, "notes_on_the_results": {"notes": ["DFT reaches this structure both by itself and after a learned potential has taken the relaxation's first steps. No distortion of lower symmetry was looked for, except any that an order of spins or orbitals brings, so the crystal may be unstable against one.", "Through its 4 O, Tl shares edges with 2 Tl and 1 P, and corners with 2 Tl (Tl–O–Tl 121°), 1 Al and 2 P. Through its 4 O, Al shares corners with 1 Tl, 1 Al (Al–O–Al 180°) and 3 P. Through its 4 O, P shares an edge with 1 Tl, and corners with 2 Tl and 3 Al.", "No moments survive from a start with parallel spins.", "The band gap is indirect, from the zone-boundary point k = (0.5, 0, −0.5) to a point near k = (0, 0.4, −0.6). The least direct gap lies at a point near k = (0.02, 0.28, −0.53). Here k is in the reciprocal axes of the conventional cell."]}, "run_times": {"relaxation_and_ground_state": ["The learned potential PET-MAD, first guess at the structure, which DFT may not use (15 atoms): 12 s on 4 vCPUs (AMD EPYC).", "Our DFT code, r²SCAN single point, 2 runs (15 atoms, 60 k-points, spin-polarised): 9 to 13 s each on 16 vCPUs (Intel Xeon).", "Our DFT code, r²SCAN single point (15 atoms, 24 k-points): 13 s on 4 vCPUs (Intel Xeon).", "Our DFT code, r²SCAN relaxation, 4 runs (15 atoms): from 7 s (36 k-points, 6 steps) to 9 s (200 k-points, 2 steps) on 16 vCPUs (AMD EPYC), summing to 31 s.", "Our DFT code, r²SCAN single point with band energies, 2 runs (15 atoms, 60 k-points): 7 s (bands at 186 k-points) and 8 s (bands at 45 k-points) on 16 vCPUs.", "Our DFT code, r²SCAN single point with band energies (15 atoms, 60 k-points, bands at 15 k-points): 10 s on 4 vCPUs (AMD EPYC).", "Our DFT code, r²SCAN+SOC single point with band energies, 2 runs (15 atoms, 24 k-points): 13 s (with a search for the band edges over many further k-points) and 16 s (bands at 16 k-points) on 16 vCPUs.", "Together these used 28 vCPU-minutes."]}}